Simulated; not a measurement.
{"formula": "Ba2CaCuV2F14", "space_group": "C2/c", "property": "surface energy and band edges", "of": {"face": "(0 0 1)", "terminations": ["half a plane of F, with Cu at 0.22 Å beneath it as cut", "half a plane of F, with F at 0.45 Å and F at 1.17 Å beneath it as cut"]}, "method": {"name": "r²SCAN+U (U = 1 eV on V) on a slab", "program": "dft"}, "notes": ["The cut leaves half of one plane on each side, and a face that ends in a whole plane can have very different values.", "The cut breaks 9.4 Ba–F (2.77 to 2.88 Å), 6.7 Cu–F (1.89 to 2.41 Å) and 1.3 V–F (1.99 Å) bonds per nm², for the two new faces together.", "The slab's two sides differ, so its energy and stress are their means, and any pair of numbers is in the order of the terminations.", "With a U, the d or f electrons at a face may have several states, and no other was sought.", "The slab is bare and stoichiometric. A learned potential (PET-OMat) chose its cut.", "The remaining notes are on the crystal's structure and ground state.", "r²SCAN+U can choose the wrong magnetic order, or give one to a crystal that really has none."], "caution": "Some of these results are doubtful; see the notes after them.", "values": {"mean_surface_energy_J_per_m2": null, "ionisation_energy_eV": null, "electron_affinity_eV": null}, "structure": {"cell": {"a": 13.809, "b": 5.368, "c": 14.812, "beta": 91.93}, "sites": [["Ba", "8f", 0.1893, 0.4332, 0.1225], ["Ca", "4e", 0, 0.9202, 0.25], ["Cu", "4a", 0, 0, 0], ["V", "8f", 0.1208, 0.4769, 0.3761], ["F", "8f", 0.0085, 0.4263, 0.6553], ["F", "8f", 0.0522, 0.0668, 0.1167], ["F", "8f", 0.0839, 0.2876, 0.4852], ["F", "8f", 0.1218, 0.205, 0.292], ["F", "8f", 0.1379, 0.2377, 0.9547], ["F", "8f", 0.1597, 0.2976, 0.7761], ["F", "8f", 0.2473, 0.0905, 0.5941]], "relaxed_in": "r²SCAN+U (U = 1 eV on V)", "starting_structure": "a calculated one from the Materials Project", "slab": {"atoms": 160, "thickness_A": 29.6, "surface_cell": {"a": 5.37, "b": 13.81, "gamma": 90.0}}}, "ground_state": {"method": "r²SCAN+U", "program": "dft", "energy_above_hull_meV_per_atom": 0, "magnetic_order": "ferrimagnetic", "kind_of_order_is_decided_in_this_method": false}, "notes_on_the_results": {"notes": ["As cut, the slab has an electric field inside, from a polar cut or from charge that passes between its sides, and it wasn't relaxed. Another termination of this face needn't have one. Such a field tilts a slab's levels, and makes its energy depend on its thickness. So its figures are unreliable, and none is given as a value.", "The remaining notes are on the crystal's structure and ground state.", "The magnetic order is undecided, since the lowest states are too close to rank with confidence.", "The crystal has moments on Cu, which has no U, and in our tests on such compounds the gap in r²SCAN+U was typically a third of HSE06's."], "on_the_method": {"known_error": "None applies, since it gives no value."}}, "run_times": {"this_property": ["The learned potential PET-OMat, first guess at the structure, which DFT may not use (40 atoms): 8 s on 4 vCPUs (AMD EPYC).", "The learned potential PET-OMat, screening and relaxations of candidate slabs, 5 runs: from 10 s (at most 96 atoms) to 15 min (at most 200 atoms, 13 faces) on 16 vCPUs (AMD EPYC), summing to 28 min.", "r²SCAN+U relaxation in a fixed cell, 13 runs (spin-polarised): from 2.2 min (40 atoms, 28 k-points, 6 steps) to 42 min (120 atoms, 14 k-points, cell with vacuum, 6 steps) on 16 vCPUs (Intel Xeon), summing to 3.4 h.", "r²SCAN+U relaxation in a fixed cell (120 atoms, 12 k-points, spin-polarised, cell with vacuum, 6 steps): 20 min on 32 vCPUs (Intel Xeon).", "r²SCAN+U single point, 16 runs (spin-polarised): from 35 s (40 atoms, 28 k-points) to 30 min (160 atoms, 8 k-points, cell with vacuum) on 16 vCPUs (Intel Xeon), summing to 2.3 h.", "r²SCAN+U single point, 2 runs (spin-polarised, cell with vacuum): 13 min (120 atoms, 33 k-points) and 56 min (160 atoms, 44 k-points) on 32 vCPUs (Intel Xeon).", "r²SCAN+U single point with band energies, 2 runs (spin-polarised): 22 s (40 atoms, 15 k-points, bands at 1 k-point) and 14 min (80 atoms, 24 k-points, bands at 29 k-points, cell with vacuum) on 16 vCPUs (Intel Xeon).", "HSE06 single point with band energies (40 atoms, 15 k-points, bands at 2 k-points, spin-polarised): 2.7 min on 32 vCPUs (Intel Xeon).", "Together these used 150 vCPU-hours.", "These runs were for 6 cuts of its faces together."]}}